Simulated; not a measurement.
{"material": "amorphous Ti₅₈Zr₂₆Ta₁₆ oxide", "family": "amorphous high-κ oxides", "design": {"base": "Ti", "second": "Ta", "second_percent": 16, "third": "Zr", "third_percent": 26, "fourth": null, "fourth_percent": 0, "nitrogen": 0}, "nominal_atomic_percent": {"O": 67.53, "Ta": 5.19, "Ti": 18.83, "Zr": 8.44}, "method": "One cell of this glass, which learned potentials quenched from the melt and DFT then relaxed. One cell's values scatter about the glass's. Springs kept the hot anions from pairing. So fast a quench leaves more disorder than a real glass has, and the composition may really crystallise or unmix. VASP then calculated the cells in r²SCAN+rVV10 at one k-point, without spin. A cell counts as relaxed if no force is over 0.15 eV/Å. A learned potential proposes how the ions follow a strain or a field, and directions in which it slides are pinned. That can leave one cell's modulus a fifth too high. The moduli are Voigt's averages, an upper bound. Neighbours are counted within 1.32 times the cation's usual distance to its three nearest anions, and their means are over the cations. The mean bond length averages each kind of bond's median. The formation energy is from the elements' crystals and molecules, whose runs had their own cutoff and k-meshes, with no correction. The electrons' responses are plain r²SCAN's. The spectrum is of independent electrons on a finer mesh, with the empty bands raised by HSE06's shift. Tauc's line is fitted where α is 30,000 to 200,000 per cm, and no gap is given where it ends well below the cells' lowest transitions. The index is at 633 nm, from ε∞ in a finite field, with that spectrum's dispersion.", "check_against_measurements": {"summary": "Against measurements on dense films and bulk glasses of oxides and oxynitrides, this method's mean error, and its root-mean-square error in a change, were: density 1% low and 5% (45 cases); Young's modulus 18% low and 21% (29 cases); index 1% high and 3% (34 cases); dielectric constant κ 3% low and 37% (76 cases); Tauc gap 13% low and 23% (31 cases, and 1 with no value). Over amorphous materials of all sorts, they were 1% high and 2% for 50 bond lengths, and 1% high and 13% for 53 coordination numbers. No formation energy or thermal conductivity was compared.", "properties": {"density": {"bar": "met", "least_change_taken_as_resolved": "12%"}, "Young's modulus": {"bar": "missed, with an error in a change of 21% (23% among films), against a bar of 11% and 64% for predicting no change", "least_change_taken_as_resolved": "26%"}, "refractive index": {"bar": "missed, with an error in a change of 4.1% among films, against a bar of 3.5% and 19% for predicting no change", "least_change_taken_as_resolved": "7%"}, "dielectric constant κ": {"bar": "missed, with an error in a change of 37% (45% among films), against a bar of 15% and 90% for predicting no change", "least_change_taken_as_resolved": "57%"}, "Tauc gap": {"bar": "missed, with an error in a change of 23%, against a bar of 9% and 39% for predicting no change", "least_change_taken_as_resolved": "26%"}, "mean bond length": {"bar": "missed, with an error in a change of 2.7% among films, against a bar of 2% and 22% for predicting no change", "least_change_taken_as_resolved": "4%"}, "mean coordination number": {"bar": "missed, with an error in a change of 13% (15% among films), against a bar of 10% and 69% for predicting no change", "least_change_taken_as_resolved": "17%"}}}, "atoms_in_the_cell": {"O": 69, "Ta": 6, "Ti": 19, "Zr": 8}, "density_g_per_cm3": 5.22, "youngs_modulus_gpa": 124.453, "mean_coordination": 5.848, "mean_bond_length_angstrom": 1.998, "formation_energy_ev_per_atom": -3.345, "bulk_modulus_gpa": 101.326, "shear_modulus_gpa": 48.04, "failures": [], "structure_from_the_learned_potential": {"cubic_cell_side_angstrom": 10.695, "positions_angstrom": {"O": [[6.411, 2.517, 10.246], [6.088, 5.212, 2.312], [6.375, 3.364, 5.338], [10.637, 10.097, 9.611], [7.893, 7.383, 0.187], [2.511, 9.74, 9.849], [4.438, 3.709, 3.809], [0.419, 4.768, 2.998], [6.854, 0.06, 9.591], [4.086, 0.709, 1.61], [1.141, 5.038, 8.028], [2.252, 2.592, 2.494], [7.885, 1.989, 7.399], [10.25, 3.716, 6.009], [6.687, 0.502, 4.21], [0.872, 8.075, 8.352], [2.202, 4.991, 10.194], [4.732, 6.23, 4.304], [0.9, 6.759, 4.45], [8.152, 4.179, 0.438], [4.158, 4.803, 8.12], [1.044, 7.124, 0.413], [0.258, 3.67, 0.659], [8.86, 9.423, 3.336], [6.882, 7.754, 2.545], [8.635, 1.928, 4.872], [2.513, 4.664, 5.585], [0.213, 8.188, 2.477], [1.601, 1.858, 5.513], [7.059, 5.876, 5.328], [6.087, 0.277, 6.631], [7.301, 7.344, 7.956], [9.41, 9.256, 0.859], [4.315, 4.137, 0.406], [7.482, 0.369, 1.35], [6.142, 5.387, 9.94], [2.562, 0.197, 7.6], [2.276, 2.67, 8.378], [8.116, 4.608, 8.3], [2.914, 8.819, 1.4], [10.202, 3.275, 8.808], [3.888, 0.856, 4.125], [1.161, 0.143, 1.774], [9.576, 6.155, 1.709], [9.188, 1.398, 10.281], [6.545, 8.607, 5.795], [8.552, 4.352, 3.483], [10.389, 0.351, 4.397], [3.044, 7.277, 6.202], [4.512, 6.937, 0.456], [3.035, 7.131, 9.102], [4.684, 9.021, 3.428], [9.026, 7.165, 4.161], [4.757, 8.91, 8.574], [1.955, 9.496, 3.933], [9.844, 6.147, 9.228], [1.055, 9.322, 6.292], [9.767, 2.191, 2.317], [9.492, 6.175, 6.485], [9.312, 8.846, 6.199], [4.066, 2.356, 6.511], [2.781, 6.448, 2.741], [5.78, 2.435, 1.895], [1.602, 1.816, 10.503], [10.341, 0.728, 7.268], [4.425, 1.058, 9.701], [5.341, 9.529, 0.498], [8.567, 9.486, 8.519], [3.954, 9.804, 5.948]], "Ta": [[10.374, 9.515, 7.698], [8.668, 7.84, 2.052], [9.454, 4.157, 1.811], [10.429, 1.737, 5.732], [7.795, 6.264, 9.403], [5.742, 0.84, 0.522]], "Ti": [[8.655, 10.425, 10.266], [0.897, 1.954, 1.569], [4.036, 2.264, 2.868], [6.058, 4.012, 0.771], [7.955, 7.262, 5.841], [4.038, 8.642, 10.44], [1.021, 6.482, 2.332], [9.964, 4.868, 7.739], [1.145, 3.507, 9.638], [4.085, 5.491, 9.855], [1.232, 6.499, 9.353], [2.802, 6.23, 4.8], [7.007, 1.803, 5.818], [5.521, 9.866, 4.96], [3.087, 3.81, 7.118], [2.762, 0.909, 9.294], [3.148, 0.943, 5.927], [5.948, 4.753, 4.159], [3.147, 10.019, 2.797]], "Zr": [[4.953, 7.157, 2.46], [8.137, 2.716, 9.187], [8.493, 0.65, 3.185], [2.845, 8.727, 7.501], [6.557, 9.514, 7.922], [9.953, 5.299, 4.636], [0.87, 9.244, 0.563], [0.015, 8.904, 4.5]]}}, "structure_relaxed_by_dft": {"cubic_cell_side_angstrom": 10.68, "positions_angstrom": {"O": [[6.403, 2.52, 10.239], [6.077, 5.204, 2.317], [6.364, 3.38, 5.355], [10.632, 10.093, 9.594], [7.867, 7.37, 0.186], [2.514, 9.714, 9.841], [4.431, 3.698, 3.803], [0.424, 4.769, 2.973], [6.86, 0.087, 9.572], [4.07, 0.711, 1.599], [1.134, 5.025, 8.018], [2.219, 2.572, 2.508], [7.895, 1.974, 7.382], [10.226, 3.726, 6.007], [6.673, 0.51, 4.202], [0.869, 8.058, 8.355], [2.192, 4.976, 10.184], [4.722, 6.222, 4.307], [0.912, 6.748, 4.453], [8.13, 4.192, 0.423], [4.146, 4.786, 8.107], [1.051, 7.095, 0.412], [0.241, 3.652, 0.641], [8.868, 9.418, 3.317], [6.866, 7.749, 2.549], [8.609, 1.938, 4.864], [2.49, 4.636, 5.573], [0.232, 8.174, 2.469], [1.593, 1.859, 5.526], [7.043, 5.899, 5.296], [6.064, 0.288, 6.622], [7.294, 7.342, 7.944], [9.4, 9.219, 0.841], [4.295, 4.128, 0.424], [7.473, 0.365, 1.35], [6.109, 5.369, 9.914], [2.569, 0.19, 7.588], [2.271, 2.652, 8.365], [8.095, 4.593, 8.284], [2.924, 8.797, 1.41], [10.183, 3.257, 8.776], [3.888, 0.855, 4.111], [1.146, 0.129, 1.763], [9.561, 6.147, 1.689], [9.187, 1.404, 10.294], [6.55, 8.611, 5.779], [8.549, 4.352, 3.484], [10.372, 0.359, 4.401], [3.045, 7.25, 6.196], [4.508, 6.929, 0.451], [3.031, 7.111, 9.095], [4.681, 9.012, 3.424], [9.029, 7.152, 4.145], [4.752, 8.909, 8.564], [1.946, 9.503, 3.93], [9.824, 6.132, 9.214], [1.062, 9.295, 6.293], [9.754, 2.195, 2.322], [9.47, 6.17, 6.478], [9.297, 8.833, 6.183], [4.062, 2.34, 6.495], [2.791, 6.433, 2.739], [5.778, 2.426, 1.894], [1.604, 1.816, 10.492], [10.331, 0.731, 7.267], [4.419, 1.064, 9.679], [5.356, 9.513, 0.494], [8.558, 9.484, 8.515], [3.947, 9.777, 5.931]], "Ta": [[10.364, 9.504, 7.696], [8.652, 7.83, 2.061], [9.438, 4.166, 1.8], [10.4, 1.743, 5.731], [7.78, 6.248, 9.391], [5.735, 0.84, 0.52]], "Ti": [[8.653, 10.411, 10.257], [0.88, 1.934, 1.566], [4.022, 2.278, 2.855], [6.044, 4.01, 0.773], [7.949, 7.272, 5.843], [4.044, 8.628, 10.42], [1.04, 6.472, 2.313], [9.934, 4.845, 7.718], [1.143, 3.493, 9.622], [4.076, 5.477, 9.838], [1.217, 6.475, 9.325], [2.801, 6.206, 4.799], [6.984, 1.806, 5.815], [5.513, 9.859, 4.947], [3.081, 3.787, 7.103], [2.751, 0.897, 9.285], [3.14, 0.929, 5.908], [5.951, 4.762, 4.168], [3.148, 10.012, 2.793]], "Zr": [[4.937, 7.152, 2.459], [8.129, 2.699, 9.176], [8.484, 0.662, 3.18], [2.842, 8.712, 7.489], [6.548, 9.511, 7.913], [9.96, 5.305, 4.633], [0.872, 9.21, 0.559], [0.021, 8.894, 4.489]]}}, "run_times": ["melt and quench on the learned potential PET-MAD-S 1.6 (with VASP's single points, to correct its pressure), 6 runs (98 to 102 atoms): 7,179 to 8,270 s each on 4 vCPUs (AMD EPYC).", "r²SCAN+rVV10 relaxation in VASP, 6 runs (98 to 102 atoms): 443 to 8,703 s each on 16 vCPUs (AMD EPYC, Intel Xeon).", "r²SCAN response to a field in VASP, 4 runs (98 to 102 atoms): 1,104 to 3,494 s each on 16 vCPUs (AMD EPYC, Intel Xeon).", "r²SCAN+rVV10 force constants in VASP, 4 runs (98 to 102 atoms): 760 to 1,284 s each on 16 vCPUs (AMD EPYC).", "r²SCAN+rVV10 elastic constants in VASP, 6 runs (98 to 102 atoms): 1,476 to 3,054 s each on 16 vCPUs (AMD EPYC).", "HSE06 levels in VASP, 4 runs (98 to 102 atoms): 233 to 340 s each on 16 vCPUs (AMD EPYC, Intel Xeon).", "r²SCAN optical spectrum in VASP, 4 runs (98 to 102 atoms): 502 to 968 s each on 16 vCPUs (AMD EPYC, Intel Xeon)."]}